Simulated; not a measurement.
{"formula": "SrMg2N2", "space_group": "P-3m1", "property": "point defect", "of": {"defect": "Sr on Mg's site"}, "method": {"name": "r²SCAN supercell at one k-point, searched from several starting structures in PBEsol, corrected for its size, and set against HSE06's band edges", "program": "VASP 6.6.1, with our DFT code for the band edges and the permittivity, and pydefect 0.10.1 for the correction", "known_error": "This sort of defect wasn't checked systematically, but donors' levels deeper than 0.1 eV were 0.4 eV from measured ones on average, and anion vacancies' 0.6 eV, and localised holes were up to 0.8 eV too deep; formation energies were 0.5 eV off for Schottky and Frenkel pairs, nearly all in halides, and a like calculation of neutral oxygen vacancies was 0.8 eV off."}, "notes": ["Charges from +2 to −2 were calculated, in a supercell of 60 atoms whose images lie 9.6 Å apart. There, at one mean-value k-point, away from Γ, VASP relaxed 15 defect structures with PBEsol, and then, with r²SCAN, the best at each charge that the defect held. A relaxation stops, often at its first step in the second functional, once it is predicted to gain under 4 meV more in the first or 8 meV in the second, and that gain is counted. One that runs out of steps may have up to 50 meV left. The size correction (after Kumagai and Oba) uses a static permittivity of 14.4 to 19.1 by axis.", "Aligned by the mean electrostatic potential, HSE06's valence-band top lies 0.55 eV below r²SCAN's, and its conduction-band bottom 0.06 eV below r²SCAN's, whose gap is 2.41 eV with the supercell's settings. Unless it is said below, a deep level stays put while those edges move, so its depth changes by that edge's shift.", "N₂ is taken as no richer than at 1000 K and 1 bar, and all else is at 0 K.", "An electron that might trap itself beside it wasn't sought. Only the nearest neighbours are listed, so longer bonds may be left out. HSE06 often makes so wide a gap too narrow, by a few tenths of an eV or, in the widest, by over 2 eV, so levels may lie further from one edge or both than is given, and one just inside the true gap may be missed. The edges' error also passes into the formation energies of charged states, and of those with a shallow or localised carrier.", "The remaining notes are on the crystal's structure and ground state.", "The gap in r²SCAN is typically 20 to 30% too narrow, by our tests."], "caution": "Some of these results are doubtful; see the notes after them.", "structure": {"cell": {"a": 3.612, "c": 6.346}, "sites": [["Sr", "1a", 0, 0, 0], ["Mg", "2d", "1/3", "2/3", 0.3694], ["N", "2d", "1/3", "2/3", 0.7195]], "relaxed_in": "r²SCAN", "starting_structure": "a calculated one from the Materials Project"}, "values": {"host_band_gap_eV": 2.91, "stable_charges": [1, 0], "transition_levels": [{"charges": "+1/0", "above_valence_band_eV": 0.43, "below_conduction_band_eV": 2.48, "kind": "hole localised at the defect"}], "formation_energy_with_fermi_level_at_valence_band_top_eV": {"+1": 1.16, "0": 1.59}, "formation_energy_with_fermi_level_in_mid_gap_eV": 1.59, "growth_for_these_energies": {"favours_the_defect": "most", "chemical_potentials_from_elements_at_0_K_eV": {"Sr": -0.51, "Mg": -0.9}, "in_equilibrium_with": ["N₂ gas at 1000 K and 1 bar", "solid Sr₂N from the Materials Project"]}, "opposite_growth": {"chemical_potentials_from_elements_at_0_K_eV": {"Sr": -0.24, "Mg": -0.48}, "in_equilibrium_with": ["solid Mg₃N₂ from the Materials Project"], "adds_to_formation_energy_eV": 0.14}, "unpaired_electrons": {"+1": 1, "0": 0}, "capture_of_a_carrier": {"charge_before": 1, "captures": "electron", "zero_phonon_line_eV": 2.48, "relaxation_energy_eV": 0.49, "mean_phonon_energy_meV": 51, "huang_rhys_factor": 9.7, "classical_barrier_to_nonradiative_capture_eV": 2.01, "emission_peak_if_radiative_eV": 1.99, "emission_width_at_300_K_eV": 0.43}}, "ground_state": {"method": "r²SCAN", "program": "our DFT code", "energy_above_hull_meV_per_atom": 0, "magnetic_order": "none"}, "notes_on_the_results": {"notes": ["At the level (+1/0) the hole is localised on a single N (one with 3 Mg and 4 Sr neighbours). Its energy is taken from the orbital that it empties, in the distorted cell with that orbital filled, since r²SCAN would spread it out, and moves with the valence-band top from r²SCAN to HSE06.", "At a charge of 0, it has 4 N at 2.40 to 2.48 Å and 3 Mg at 2.85 Å, where Mg had 4 N at 2.16 to 2.22 Å and 3 Mg at 2.66 Å. At a charge of +1 the defect has the localised hole. 55% of its orbital is on one N, with 10% on one Sr and 7% on another N nearby. The first N's 3 bonds to Mg, of 2.08 to 2.24 Å, lengthen by 0.03 Å, and its 4 bonds to Sr, of 2.40 to 2.94 Å, change by between −0.04 and +0.12 Å.", "At a charge of +1 the defect can capture an electron from the conduction-band bottom, which frees 2.48 eV. The atoms then move, by 1.9 amu^½ Å in mass-weighted distance, and give 0.49 eV to phonons, so the emission peaks at 1.99 eV. Of that relaxation, 0.23 eV is the correction for the cell's size, mostly for the ions' polarisation beyond it. The motion and its forces are only those within the cell. By the forces that set off that motion, the phonons' mean energy is 51 meV, and so the Huang–Rhys factor is 9.7. That makes the band 0.37 eV wide at half its height in the cold, and 0.43 eV at 300 K. The two states' parabolas cross 2.0 eV up, which is the classical barrier to capture without light. Any error in HSE06's gap passes into these energies. Stiff modes rule the phonons' mean energy, so the Huang–Rhys factor is a lower bound. In our tests in GaN, this method's emission peaks were 0.15 to 0.9 eV too low.", "With the Fermi level at the valence-band top, the formation energy is 4.78 eV at a charge of +2. By these runs that charge is never stable, and in a larger cell the defect may not keep it."]}, "run_times": {"this_property": ["Our DFT code, r²SCAN single point (5 atoms, 196 k-points): 7 s on 4 vCPUs (Intel Xeon).", "Our DFT code, HSE06 single point with band energies (5 atoms, 196 k-points, bands at 3 k-points): 18 s on 16 vCPUs (AMD EPYC).", "Our DFT code, r²SCAN single point with band energies (5 atoms, 288 k-points, bands at 4 k-points): 7 s on 4 vCPUs (Intel Xeon).", "Our DFT code, r²SCAN DFPT Γ-point phonons, permittivity and Born charges with their ground state (5 atoms, 243 k-points, further k-points of its own for the field's response): 26 s on 4 vCPUs (AMD EPYC).", "pydefect, finite-size charge corrections, 18 runs: 2 to 6 s each on 4 vCPUs (AMD EPYC), summing to 51 s.", "Its runs, timed or not, include those on the perfect crystal, and any on an element, but not those behind its hull of competing phases."]}}